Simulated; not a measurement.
{"formula": "Pu2C2I", "space_group": "C2/c", "property": "effective masses", "method": {"name": "r²SCAN without spin–orbit coupling or phonons, as the bare bands' conductivity masses, averaged over each edge's carriers at 300 K", "program": "The DFT code and BoltzTraP2 26.3.1", "known_error": "Our tests don't cover masses that fail their checks, or that are from a gap under 0.1 eV."}, "notes": ["In reality an actinide's 5f bands are much changed by spin–orbit coupling and by correlation, which are left out, so the figures for any edge that is made of them are only a rough guide.", "The remaining notes are on the crystal's structure and ground state.", "A partly filled 5f shell has several states in r²SCAN, and a calculation can end in one that is up to 0.1 eV per atom above the lowest, with another gap and another ranking of the magnetic orders. In our tests, r²SCAN's volumes for metals with moments on plutonium ran from 6% too small to 10% too large.", "The ground state's moments on plutonium are the spins alone, without the orbital moments that spin–orbit coupling brings. The real moments on plutonium, and their order, may be quite different, and in many such metals they vanish.", "r²SCAN puts the filled 5f levels of plutonium too high and the empty ones too low, so the real gap may be much wider than r²SCAN's.", "r²SCAN can choose the wrong magnetic order, or give one to a crystal that really has none."], "caution": "Some of these results are doubtful; see the notes after them.", "structure": {"cell": {"a": 15.499, "b": 4.187, "c": 6.577, "beta": 99.32}, "sites": [["Pu", "8f", 0.1606, 0.1887, 0.1528], ["C", "8f", 0.2248, 0.3737, 0.5241], ["I", "4e", 0, 0.7135, 0.25]], "relaxed_in": "r²SCAN", "starting_structure": "a calculated one from the Alexandria database"}, "values": {"electron_mass_mₑ": null, "hole_mass_mₑ": null}, "ground_state": {"method": "r²SCAN", "program": "dft", "energy_above_hull_meV_per_atom": 0, "magnetic_order": "antiferromagnetic"}, "notes_on_the_results": {"notes": ["Carrier masses, by BoltzTraP2 on the DFT code's bands in r²SCAN without spin–orbit coupling, whose gap is 0.08 eV. They are averaged over the carriers in all of a band edge's valleys at 300 K, with one relaxation time, and over magnetic domains. The figures in these notes are only a guide, and aren't given as values.", "Electrons: 5.28 mₑ along c, 5.91 along b and 19.3 normal to the bc plane, with a harmonic mean of 7.32. Their density-of-states mass, with all bands and valleys, is 8.71 mₑ. At the edge's own wavevector, the next band of its spin lies 0.17 eV higher. Among the states within 0.1 eV of the edge, that vertical distance falls to about 0.02 eV.", "Holes: 4.39 mₑ along b, 4.98 at 3° from c and 28.6 at 3° from the normal to the bc plane, with a harmonic mean of 6.47. Their density-of-states mass, with all bands and valleys, is 6.90 mₑ. At the edge's own wavevector, the next band of its spin lies 0.16 eV lower. Among the states within 0.1 eV of the edge, that vertical distance falls to about 0.02 eV.", "The magnetic cell is twice as large as the crystal's primitive cell. That folds the bands, so the next band can be the same one, brought from another wavevector.", "With a gap under 0.1 eV the masses are unsure, since a slight error in the levels could close it, or change a light mass greatly.", "The remaining notes are on the crystal's structure and ground state.", "One compound that might be among its lowest competing phases, Pu₇C₃I₁₀ (structure by analogy, space group P-1, with 40 atoms in its primitive cell), went uncalculated, so the energy above the hull may be too low.", "In its magnetic order, a distortion shifts atoms by up to 0.01 Å, which is averaged out in the structure that is given."]}, "run_times": {"this_property": ["r²SCAN single point with band energies, 6 runs (20 atoms, 240 k-points, spin-polarised): from 9.7 min (bands at 320 k-points) to 18 min (bands at 71 k-points) on 32 vCPUs (Intel Xeon), summing to 80 min.", "BoltzTraP2, band interpolation and Boltzmann transport (20 atoms, 24 bands, 367 irreducible k-points): 10 s on 4 vCPUs (AMD EPYC).", "Together these used 43 vCPU-hours."]}}